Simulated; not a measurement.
{"formula": "CoMnP4O12", "space_group": "C2/c", "property": "electric field gradients and quadrupole couplings", "method": {"name": "r²SCAN+U (U = 2.3 eV on Co and 1.7 eV on Mn)", "program": "dft", "known_error": "In our tests on 74 crystals, none a known magnet or with a U, 83 quadrupole couplings lay typically 10% from the measured ones, but small ones can be far off, and in four salts with nearly degenerate d orbitals Fe's Mössbauer splittings were mostly 1.6 to 3 times too large."}, "notes": ["The gradients are for atoms at rest. Vzz is the tensor's principal value of largest size. A coupling is the size of eQVzz/h, for the isotope's tabulated quadrupole moment Q (Stone, IAEA, INDC(NDS)-0833, 2021). A site's number counts its element's sites in the structure's order.", "The gradients are those of the magnetic state, whose order, uneven filling of the orbitals or slight distortion can give a site a gradient or an asymmetry that the structure's symmetry forbids. Where it makes a site's atoms differ, the largest is given. An NQR line leaves out the hyperfine field of that order, which would split it.", "The remaining notes are on the crystal's structure and ground state.", "In our tests on oxides, the gap in r²SCAN with a U missed measured ones by 0.5 eV on average, and was about as often too wide as too narrow.", "r²SCAN+U can choose the wrong magnetic order, or give one to a crystal that really has none."], "caution": "Some of these results are doubtful; see the notes after them.", "values": {"sites": {"Co": {"Vzz_1e21_V_per_m2": 8.74, "asymmetry": 0.96, "Vzz_axis": "at 51° to its shortest bond (to O)", "isotope": "59Co", "quadrupole_coupling_size_MHz": 88.8, "highest_NQR_line_MHz": 17.1}, "Mn": {"Vzz_1e21_V_per_m2": 1.62, "asymmetry": 0.7, "isotope": "55Mn", "quadrupole_coupling_size_MHz": 12.9, "highest_NQR_line_MHz": 3.58}, "P1": {"Vzz_1e21_V_per_m2": -7.2, "asymmetry": 0.56}, "P2": {"Vzz_1e21_V_per_m2": -6.95, "asymmetry": 0.69}, "O1": {"Vzz_1e21_V_per_m2": 9.3, "asymmetry": 0.12, "isotope": "17O", "quadrupole_coupling_size_MHz": 5.75, "highest_NQR_line_MHz": 1.72}, "O2": {"Vzz_1e21_V_per_m2": 8.65, "asymmetry": 0.47, "isotope": "17O", "quadrupole_coupling_size_MHz": 5.36, "highest_NQR_line_MHz": 1.55}, "O3": {"Vzz_1e21_V_per_m2": 13.9, "asymmetry": 0.28, "isotope": "17O", "quadrupole_coupling_size_MHz": 8.61, "highest_NQR_line_MHz": 2.54}, "O4": {"Vzz_1e21_V_per_m2": 13.9, "asymmetry": 0.31, "isotope": "17O", "quadrupole_coupling_size_MHz": 8.58, "highest_NQR_line_MHz": 2.53}, "O5": {"Vzz_1e21_V_per_m2": 9.19, "asymmetry": 0.49, "isotope": "17O", "quadrupole_coupling_size_MHz": 5.69, "highest_NQR_line_MHz": 1.64}, "O6": {"Vzz_1e21_V_per_m2": 9.76, "asymmetry": 0.12, "isotope": "17O", "quadrupole_coupling_size_MHz": 6.04, "highest_NQR_line_MHz": 1.81}}}, "structure": {"cell": {"a": 11.941, "b": 8.427, "c": 10.002, "beta": 118.78}, "sites": [["Co", "4c", 0.25, 0.25, 0], ["Mn", "4e", 0, 0.5498, 0.25], ["P", "8f", 0.0078, 0.2317, 0.4757], ["P", "8f", 0.1948, 0.0057, 0.6971], ["O", "8f", 0.0357, 0.3736, 0.4116], ["O", "8f", 0.0505, 0.2507, 0.9207], ["O", "8f", 0.0794, 0.1131, 0.1605], ["O", "8f", 0.1372, 0.1327, 0.5619], ["O", "8f", 0.2047, 0.4177, 0.8235], ["O", "8f", 0.2331, 0.0795, 0.8463]], "relaxed_in": "r²SCAN+U (U = 2.3 eV on Co and 1.7 eV on Mn)", "starting_structure": "a guess, made by putting other elements into another crystal's structure, and relaxing or resizing it with learned potentials"}, "ground_state": {"method": "r²SCAN+U", "program": "dft", "energy_above_hull_meV_per_atom": 0, "magnetic_order": "antiferromagnetic"}, "notes_on_the_results": {"notes": ["By Löwdin's projections, Co's d orbitals hold 7.19 electrons, and dxy + dx²−y² − (dxz + dyz)/2 − dz² is +0.31, with z along the axis of Vzz. These counts move charge from anions to cations, so they compare only between sites with like neighbours, and to about 0.03 electron. A positive imbalance makes Vzz more positive, but uneven p orbitals, which aren't counted, often outweigh it.", "Where the asymmetry is near 1, Vzz's sign and axis say little.", "The remaining notes are on the crystal's structure and ground state.", "The electrons with a U may settle in several states, and this is the lowest that a search found in this cell."]}, "run_times": {"this_property": ["r²SCAN+U single point with electric field gradients (72 atoms, 60 k-points, spin-polarised): 4.0 min on 16 vCPUs (AMD EPYC).", "r²SCAN+U single point (72 atoms, 60 k-points, spin-polarised): 6.8 min on 16 vCPUs (AMD EPYC).", "Together these used 2.9 vCPU-hours."]}}